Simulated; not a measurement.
{"formula": "BaRu2Sb2", "space_group": "I4/mmm", "property": "Mössbauer parameters", "of": {"nucleus": "121Sb"}, "method": {"name": "r²SCAN+rVV10", "program": "dft", "known_error": "In our tests its isomer shifts missed 16 measured ones by 0.5 mm/s on average, and its quadrupole couplings missed 83 measured ones of various elements, three of them Sb's, by 10% in the median."}, "notes": ["The parameters are for atoms at rest. Velocities are for the γ ray of 37.13 keV. The coupling is eQVzz, for the ground level's tabulated quadrupole moment Q of −543 mb (Stone, IAEA, INDC(NDS)-0833, 2021).", "The isomer shift is against InSb, from the density at the nucleus by a straight line that is fitted to the measured shifts of 16 sites. In our tests that line put InSb itself at +0.47 mm/s, and not at zero. How well it ranks similar crystals hasn't been tested.", "Spin–orbit coupling is left out, which can move the gradients at and beside Sb. In our tests it moved some heavy elements' by next to nothing, and Bi's in Bi₂Se₃ by over half."], "structure": {"cell": {"a": 4.461, "c": 12.095}, "sites": [["Ba", "2a", 0, 0, 0], ["Ru", "4d", 0, 0.5, 0.25], ["Sb", "4e", 0, 0, 0.3565]], "relaxed_in": "r²SCAN+rVV10", "starting_structure": "a calculated one from the Materials Project"}, "values": {"sites": {"Sb": {"isomer_shift_mm_per_s": 1.44, "quadrupole_coupling_mm_per_s": -4.53, "Vzz_1e21_V_per_m2": 10.3, "asymmetry": 0, "Vzz_axis": "along c"}}}, "ground_state": {"method": "r²SCAN+rVV10", "program": "dft", "energy_above_hull_meV_per_atom": 58, "magnetic_order": "none"}, "notes_on_the_results": {"notes": ["By Löwdin's projections, Sb's valence shell holds 1.49 s and 3.35 p electrons, of which the p orbital along the axis of Vzz holds 1.08 electrons, and the two across it 1.13 each on average. These counts move charge from anions to cations, so they compare only between sites with like neighbours, and to about 0.03 electron. In our tests an imbalance of under 0.2 electron followed the gradient poorly. In a few test crystals an s electron was worth about −19 mm/s of shift, and a p electron +1."]}, "run_times": {"this_property": ["r²SCAN+rVV10 single point with electric field gradients (5 atoms, 3,888 k-points): 8 s on 16 vCPUs (AMD EPYC).", "r²SCAN+rVV10 single point with electric field gradients (5 atoms, 1,600 k-points): 16 s on 4 vCPUs (AMD EPYC).", "r²SCAN+rVV10 single point (5 atoms, 800 k-points): 16 s on 4 vCPUs (AMD EPYC).", "Together these used 4.3 vCPU-minutes."]}}